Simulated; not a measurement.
{"formula": "CrSbSe3", "space_group": "Pnma", "property": "electric field gradients and quadrupole couplings", "method": {"name": "r²SCAN+rVV10", "program": "dft", "known_error": "In our tests on 74 crystals, none a known magnet or with a U, 83 quadrupole couplings lay typically 10% from the measured ones, but small ones can be far off, and in four salts with nearly degenerate d orbitals Fe's Mössbauer splittings were mostly 1.6 to 3 times too large."}, "notes": ["The gradients are for atoms at rest. Vzz is the tensor's principal value of largest size. A coupling is the size of eQVzz/h, for the isotope's tabulated quadrupole moment Q (Stone, IAEA, INDC(NDS)-0833, 2021). A site's number counts its element's sites in the structure's order.", "Spin–orbit coupling is left out, which can move the gradients at and beside Sb. In our tests it moved some heavy elements' by next to nothing, and Bi's in Bi₂Se₃ by over half.", "The gradients are those of the magnetic state, whose order, uneven filling of the orbitals or slight distortion can give a site a gradient or an asymmetry that the structure's symmetry forbids. Where it makes a site's atoms differ, the largest is given. An NQR line leaves out the hyperfine field of that order, which would split it.", "The remaining notes are on the crystal's structure and ground state.", "Without a U, the gap in r²SCAN+rVV10 of a compound with moments on an open d shell can be several times too narrow.", "r²SCAN+rVV10 can choose the wrong magnetic order, or give one to a crystal that really has none."], "caution": "Some of these results are doubtful; see the notes after them.", "values": {"sites": {"Cr": {"Vzz_1e21_V_per_m2": -1.22, "asymmetry": 0.85, "isotope": "53Cr", "quadrupole_coupling_size_MHz": 4.43, "highest_NQR_line_MHz": 2.47}, "Sb": {"Vzz_1e21_V_per_m2": -18.2, "asymmetry": 0.14, "Vzz_axis": "at 58° to its shortest bond (to Se)", "isotope": "121Sb", "quadrupole_coupling_size_MHz": 239, "highest_NQR_line_MHz": 71.3}, "Se1": {"Vzz_1e21_V_per_m2": 15.9, "asymmetry": 0.26}, "Se2": {"Vzz_1e21_V_per_m2": -24.3, "asymmetry": 0.07}, "Se3": {"Vzz_1e21_V_per_m2": -3.26, "asymmetry": 0.4}}}, "structure": {"cell": {"a": 9.248, "b": 3.802, "c": 13.365}, "sites": [["Cr", "4c", 0.1568, 0.25, 0.0442], ["Sb", "4c", 0.0295, 0.25, 0.6583], ["Se", "4c", 0.1729, 0.25, 0.4837], ["Se", "4c", 0.286, 0.25, 0.2128], ["Se", "4c", 0.4991, 0.25, 0.6076]], "relaxed_in": "r²SCAN+rVV10", "starting_structure": "a calculated one from the Materials Project"}, "ground_state": {"method": "r²SCAN+rVV10", "program": "dft", "energy_above_hull_meV_per_atom": 0, "magnetic_order": "ferromagnetic"}, "notes_on_the_results": {"notes": ["Among the atoms of Sb, Vzz lies along 2 different directions.", "By Löwdin's projections, Sb's p orbital along the axis of Vzz holds 0.95 electrons, and the two across it 0.78 each on average. These counts move charge from anions to cations, so they compare only between sites with like neighbours, and to about 0.03 electron. In our tests an imbalance of under 0.2 electron followed the gradient poorly.", "Where the asymmetry is near 1, Vzz's sign and axis say little."]}, "run_times": {"this_property": ["r²SCAN+rVV10 single point with electric field gradients (20 atoms, 80 k-points, spin-polarised): 54 s on 16 vCPUs (AMD EPYC).", "r²SCAN+rVV10 single point (20 atoms, 80 k-points, spin-polarised): 66 s on 16 vCPUs (AMD EPYC).", "Together these used 32 vCPU-minutes."]}}